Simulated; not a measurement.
{"formula": "AlCr2VO6", "space_group": "R3", "property": "effective masses", "method": {"name": "r²SCAN+U without spin–orbit coupling or phonons, as the bare bands' conductivity masses, averaged over each edge's carriers at 300 K", "program": "The DFT code and BoltzTraP2 26.3.1"}, "notes": ["A carrier's mass is the harmonic mean over directions.", "The distance to the next band is the least at one k-point, among the states within 0.1 eV of the edge.", "A density-of-states mass is that of one band with both spins which would hold as many carriers.", "The moments are held in their order, which a real crystal may have lost at 300 K. Another order, even of nearly the same energy, can halve or double a heavy mass.", "Values are capped at 50 mₑ. A heavier mass is only rough, and the interpolation's noise can make it far too light.", "These masses can depend strongly on the U, and with the same U two codes differed by a quarter in one of our tests. Real carriers in such a crystal may hop as small polarons, which are left out.", "Coordinates of k are in the reciprocal axes of the conventional cell.", "The remaining notes are on the crystal's structure and ground state.", "In our tests on oxides, the gap in r²SCAN with a U missed measured ones by 0.5 eV on average, and was about as often too wide as too narrow.", "r²SCAN+U can choose the wrong magnetic order, or give one to a crystal that really has none."], "caution": "Some of these results are doubtful; see the notes after them.", "structure": {"cell": {"a": 4.936, "c": 13.55}, "sites": [["Al", "3a", 0, 0, 0], ["Cr", "3a", 0, 0, 0.1987], ["Cr", "3a", 0, 0, 0.6984], ["V", "3a", 0, 0, 0.4999], ["O", "9b", -0.0002, 0.7016, 0.0981], ["O", "9b", 0.0133, 0.3603, 0.2693]], "relaxed_in": "r²SCAN+U (U = 1 eV on Cr and 1 eV on V)", "starting_structure": "a calculated one from the Alexandria database"}, "values": {"electron_mass_mₑ": 13, "electron_masses_by_direction_mₑ": {"in the ab plane": 8.7, "along c": "over 50"}, "electron_density_of_states_mass_mₑ": 15, "effective_density_of_conduction_states_at_300_K_per_cm3": 1.5e+21, "conduction_bottom_at": "near k = (0.36, 0.36, 0)", "distance_to_the_next_conduction_band_of_its_spin_eV": 0.8, "distance_to_the_conduction_bottom_of_the_other_spin_eV": 0.73, "hole_mass_mₑ": 7.1, "hole_masses_by_direction_mₑ": {"in the ab plane": 8.1, "along c": 5.7}, "hole_density_of_states_mass_mₑ": 12, "effective_density_of_valence_states_at_300_K_per_cm3": 1e+21, "valence_top_at": "near k = (0.42, −0.28, 0.7)", "distance_to_the_next_valence_band_of_its_spin_eV": 0.02, "distance_to_the_valence_top_of_the_other_spin_eV": 1.07}, "ground_state": {"method": "r²SCAN+U", "program": "dft", "energy_above_hull_meV_per_atom": 17, "magnetic_order": "ferrimagnetic", "kind_of_order_is_decided_in_this_method": false}, "notes_on_the_results": {"notes": ["Electrons, whose edge lies at a point near k = (0.36, 0.36, 0): 8.73 mₑ in the ab plane and 98 along c, with a harmonic mean of 12.5. Their density-of-states mass, that of one band with both spins which would hold as many carriers as all their valleys do, is 15.4 mₑ. At the edge's own wavevector, the next band of its spin lies 1.14 eV higher. Among the states within 0.1 eV of the edge, that vertical distance falls to about 0.80 eV. The other spin's edge lies about 0.73 eV higher.", "The gap of these bands, 1.58 eV, is well under HSE06's, 3.09, but HSE06 can overstate the gaps of such compounds, so either may be the nearer.", "The remaining notes are on the crystal's structure and ground state.", "The magnetic order is undecided, since the lowest states are too close to rank with confidence.", "The gap depends on the order: in r²SCAN+U and on the same k-points, another state, with opposed spins and no net moment, has a gap that is 0.08 eV narrower."], "on_the_method": {"known_error": "We have no test on magnets or on bands as narrow as its electrons' and holes', whose masses depend strongly on the functional and the U, and whose real carriers often hop as small polarons."}}, "run_times": {"this_property": ["r²SCAN+U single point with band energies, 6 runs (10 atoms, 8×8×8 k-mesh, spin-polarised): from 12 s (bands at 18 k-points) to 21 s (bands at 305 k-points) on 16 vCPUs (AMD EPYC), summing to 98 s.", "BoltzTraP2, band interpolation and Boltzmann transport (10 atoms, 3 bands, 397 irreducible k-points): 9 s on 4 vCPUs (AMD EPYC).", "Together these used 27 vCPU-minutes."]}}